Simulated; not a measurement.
{"formula": "TlCd2PaO6", "space_group": "R3", "property": "orbital make-up of the electronic states", "method": {"name": "r²SCAN, with Löwdin's projections of the states", "program": "our DFT code", "known_error": "In our tests on 61 crystals, our DFT code and VASP agreed within 0.05 eV on a centre and 1 point on a share nine times in ten, but another choice of orbitals often changes a share by 10 to 60% of itself, and typically moves a centre by 0.1 eV, or by 0.3 for an early metal's d and 0.7 for a metal's p."}, "notes": ["Our DFT code projects the states on free atoms' orbitals, made orthogonal by Löwdin's method, and our own script averages over energy, so counts and shares are approximate.", "A shell's centre is the mean energy of the middle 80% of its filled states, over all its element's atoms, and its marks are the means around their 10% and 90% points. Its count includes its share of the bonds, so a formally empty shell has one too.", "What a shell has below the lowest energy that is counted, as in the 2s bands of N, O and F, is left out, so its count can be short.", "In our tests against measurement (in arXiv:1505.05245 and arXiv:2007.11150), r²SCAN put the d states of Zn and Cd 1.6 to 3.2 eV too high.", "Energies are from the valence-band top, and states are counted down to −12 eV, or −17 for Tl 6s and Cd 4d. A shell may have gaps between its marks, so its centre is a mean and needn't be a level. Weight in a distant band can pull a mark far out, and the centre too.", "In reality the 5f states of Pa are much changed by spin–orbit coupling and by correlation, which are left out, so their figures are only a rough guide.", "The shares of the highest filled and the lowest empty state are means over any states that are degenerate with them. Those within 0.3 eV can differ, since a flatter band nearby can outweigh that state.", "The d shell of Pa is wide enough to take in part of the neighbours' states, so its weight in the filled states can be too high.", "These states are calculated without spin–orbit coupling, which would split Tl 6p.", "The remaining notes are on the crystal's structure and ground state.", "Few compounds of Pa have been made, so a missing competing phase is likelier than usual.", "Where empty 5f levels set the gap, that in r²SCAN can be far narrower than a hybrid functional's, and we haven't tested it against measurement.", "With spin–orbit coupling a gap in r²SCAN is usually too narrow, so it needn't be nearer the real one than the gap without."], "caution": "Some of these results are doubtful; see the notes after them.", "values": {"filled_shells": {"Tl 6s": {"electrons_per_atom": 0.8, "centre_eV": -5.26, "lower_mark_eV": -8.6, "upper_mark_eV": -3.9}, "Tl 6p": {"electrons_per_atom": 0.7, "centre_eV": -3.04, "lower_mark_eV": -4.9, "upper_mark_eV": -1.3}, "Cd 4d": {"electrons_per_atom": 9.9, "centre_eV": -6.51, "lower_mark_eV": -6.8, "upper_mark_eV": -5.2}, "Pa 6d": {"electrons_per_atom": 1.7, "centre_eV": -3.16, "lower_mark_eV": -5.5, "upper_mark_eV": -1.5}, "Pa 5f": {"electrons_per_atom": 1.5, "centre_eV": -1.67, "lower_mark_eV": -3.7, "upper_mark_eV": -0.6}, "O 2p": {"electrons_per_atom": 4.9, "centre_eV": -1.93, "lower_mark_eV": -4.7, "upper_mark_eV": -0.4}}, "shares_within_0.3_eV_of_the_valence_band_top_percent": {"O 2p": 85, "Cd 4d": 4, "Pa 5f": 3, "the rest": 7}, "shares_within_0.3_eV_of_the_conduction_band_bottom_percent": {"O 2p": 18, "Tl 6s": 16, "Pa 5f": 4, "Tl 6p": 1, "the rest": 60}, "shares_of_the_highest_filled_state_percent": {"O 2p": 85, "Pa 5f": 3, "Cd 4d": 3, "the rest": 8}, "shares_of_the_lowest_empty_state_percent": {"O 2p": 17, "Tl 6s": 15, "Tl 6p": 1, "the rest": 67}}, "structure": {"cell": {"a": 5.743, "c": 15.159}, "sites": [["Tl", "3a", 0, 0, 0], ["Cd", "3a", 0, 0, 0.2177], ["Cd", "3a", 0, 0, 0.7199], ["Pa", "3a", 0, 0, 0.5033], ["O", "9b", 0.0159, 0.6411, 0.7673], ["O", "9b", 0.0186, 0.3013, 0.5978]], "relaxed_in": "r²SCAN", "starting_structure": "a calculated one from the Alexandria database"}, "ground_state": {"method": "r²SCAN", "program": "our DFT code", "energy_above_hull_meV_per_atom": 58, "magnetic_order": "none"}, "notes_on_the_results": {"notes": ["The rest of the states lies in shells that aren't named, such as most elements' outer s, or in no orbital, as between the atoms. At the conduction-band bottom it is so large that the named shells are a poor description. Most metals' empty p shells aren't projected on, so their neighbours' counts and shares take in part of that weight."]}, "run_times": {"this_property": ["Our DFT code, r²SCAN single point with density of states (10 atoms, 6×6×6 k-mesh, 12×12×12 k-mesh for the density of states): 43 s on 16 vCPUs (Intel Xeon)."]}}